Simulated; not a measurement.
{"formula": "Hf2FeSb", "space_group": "P2_1/m", "property": "Bader charges", "method": {"name": "r²SCAN, with Bader's analysis of the density", "program": "our DFT code", "known_error": "In our tests on over 100 crystals, our DFT code's and VASP's mean charges of an element differed by 0.01 e in the median, and by about 0.3 e at most, in perchlorates, where our DFT code's match a calculation with all the electrons."}, "notes": ["A Bader charge is not an oxidation state: in a salt it's usually smaller, and in an alloy it also counts how the atoms share the space.", "Our own script averages the atoms' charges, and gives any maximum of the density on a bond between two like atoms of a non-metal or metalloid to those atoms.", "Electrons between the atoms, as in an electride, count as an atom's unless the density has a maximum there.", "The values leave out spin–orbit coupling.", "The remaining notes are on the crystal's structure and ground state.", "r²SCAN puts the magnetic metals Cr, Fe and Co too low in energy beside many of their compounds, so one that has been made can seem unstable, most of all where that element is among its competing phases.", "r²SCAN can give a metal moments that are too large, or that the real one lacks, and can choose the wrong order."], "structure": {"cell": {"a": 5.682, "b": 3.732, "c": 7.782, "beta": 107.33}, "sites": [["Hf", "2e", 0.1685, 0.25, 0.4053], ["Hf", "2e", 0.7615, 0.25, 0.9456], ["Fe", "2e", 0.1136, 0.25, 0.7879], ["Sb", "2e", 0.6108, 0.25, 0.2877]], "relaxed_in": "r²SCAN", "starting_structure": "a calculated one from the Alexandria database"}, "values": {"mean_charges_e": {"Hf": 1.37, "Fe": -1.4, "Sb": -1.33}, "mean_basin_volumes_Å3": {"Hf": 15.8, "Fe": 19.2, "Sb": 28.0}}, "ground_state": {"method": "r²SCAN", "program": "our DFT code", "energy_above_hull_meV_per_atom": 107, "magnetic_order": "antiferromagnetic"}, "run_times": {"this_property": ["Our DFT code, r²SCAN single point with Bader charges (16 atoms, 280 k-points, spin-polarised): 2.6 min on 16 vCPUs (AMD EPYC)."]}}